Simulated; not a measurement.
{"formula": "WMo3", "space_group": "P2/m", "property": "electron–phonon coupling and superconductivity", "method": {"name": "Harmonic phonons and their coupling to the electrons by linear response in PBEsol, with spin–orbit coupling, and then the isotropic Eliashberg equations, with an assumed μ* of 0.13, the conventional value (arXiv:cond-mat/9604124), which we take at the phonons' root mean square energy", "program": "dft", "known_error": "In our tests on 11 heavy superconductors it gave 0.4 to 3.4 times the measured transition temperatures, and typically 0.8 times."}, "notes": ["The mesh of phonons stands for a supercell 11 Å wide. The electrons' smearing of 0.4 eV, with which the phonons were calculated, can hide a weak charge-density wave. For the sums over the Fermi surface, the phonons and their coupling were interpolated onto a much denser mesh.", "With an eighth of the points on the mesh for the Fermi surface, λ comes out within 1%, and the transition within 0.1 K. The full mesh's density of states is within 3% of the converged one. The phonons' own mesh wasn't refined. At q = (0, 0, 0.5), q = (0, 0.5, 0.5), q = (0.5, 0, −0.5) and q = (0.5, 0.5, −0.5) in the reciprocal axes of the cell that is given, where a distortion would double the primitive cell, the phonons are merely interpolated, so an instability there could be missed.", "A transition temperature of zero means that none was found down to 0.1 K.", "Our own script gets the gap at 0 K, which is Δ and not 2Δ, from the isotropic transition by Mitrović's fit, the coherence length from that gap, and the penetration depth from λ and the plasma energy, as means over directions for a crystal without defects.", "It's in PBEsol since we don't run r²SCAN's linear response with spin–orbit coupling."], "caution": "Some of these results are doubtful; see the notes after them.", "structure": {"cell": {"a": 2.733, "b": 4.462, "c": 5.234, "beta": 100.05}, "sites": [["W", "1a", 0, 0, 0], ["Mo", "1g", 0.5, 0, 0.5], ["Mo", "2n", 0.2522, 0.5, 0.7503]], "relaxed_in": "r²SCAN", "starting_structure": "a calculated one from the Alexandria database"}, "values": {"electron_phonon_coupling_lambda": 0.38, "lambda_by_the_element_that_moves": {"W": 0.1, "Mo": 0.28}, "three_lowest_branches_share_of_lambda_percent": 25, "most_strongly_coupled_share_of_the_zone_that_gives_half_of_lambda_percent": 39, "superconducting_temperature_K": 0.26, "superconducting_temperature_at_other_mu_star_K": {"0.10": 0.7, "0.16": 0}, "superconducting_temperature_anisotropic_K": 0.35, "superconducting_temperature_by_mcmillans_formula_K": 0.29, "superconducting_temperature_by_allen_and_dynes_formula_K": 0.29, "superconducting_gap_meV": 0.039, "london_penetration_depth_nm": 29, "coherence_length_nm": 3300, "sommerfeld_coefficient_with_phonon_enhancement_mJ_per_K2_per_mol_of_formula_units": 6.9, "states_of_both_spins_at_fermi_level_per_eV_per_atom": 0.53, "plasma_energy_eV": 8.0, "root_mean_square_fermi_speed_1e6_m_per_s": 0.84, "coupling_weighted_logarithmic_mean_phonon_energy_meV": 22, "coupling_weighted_root_mean_square_phonon_energy_meV": 24, "lambda_times_mean_square_phonon_energy_meV2": 210, "phonon_energy_below_which_half_of_lambda_lies_meV": 23, "highest_phonon_energy_meV": 34}, "ground_state": {"method": "r²SCAN", "program": "dft", "energy_above_hull_meV_per_atom": 4, "magnetic_order": "none"}, "notes_on_the_results": {"notes": ["The values aren't for the structure given, but for the one to which it relaxes again in PBEsol without spin–orbit coupling, where its volume is 1.8% smaller.", "The anisotropic transition temperature is from equations that let the gap vary over the Fermi surface, and follow the density of states away from the Fermi level. At a quarter of that temperature, the middle 90% of the states at the Fermi level have gaps of 0.023 to 0.064 meV, a spread of 83% of their mean. With a transition under 1 K, that spread is unsure, and isn't among the values."]}, "run_times": {"this_property": ["PBEsol single point (4 atoms, 160 k-points): 5 s on 4 vCPUs (AMD EPYC).", "PBEsol relaxation (4 atoms, 588 k-points, 6 steps): 11 s on 4 vCPUs (Intel Xeon).", "PBEsol relaxation (4 atoms, 3,420 k-points, 7 steps): 17 s on 16 vCPUs (AMD EPYC).", "PBEsol+SOC DFPT electron–phonon coupling with its ground state, Boltzmann resistivity and Eliashberg equations (4 atoms, 648 k-points, 24-point q-mesh, 12,288-point fine k- and q-mesh): 2.0 h on 60 vCPUs (Intel Xeon).", "Together these used 119 vCPU-hours."]}}